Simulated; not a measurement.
{"formula": "ScRh2Sn", "space_group": "P4/mmm", "property": "electric field gradients and quadrupole couplings", "method": {"name": "r²SCAN", "program": "dft", "known_error": "In our tests on 74 crystals, 83 quadrupole couplings of various elements lay typically 10% from the measured ones, and within 25% four times in five, though small ones can be far off."}, "notes": ["The gradients are for atoms at rest. Vzz is the tensor's principal value of largest size. A coupling is the size of eQVzz/h, for the isotope's tabulated quadrupole moment Q (Stone, IAEA, INDC(NDS)-0833, 2021).", "Spin–orbit coupling is left out, which can move the gradients at and beside Sn. In our tests it moved some heavy elements' by next to nothing, and Bi's in Bi₂Se₃ by over half."], "caution": "Some of these results are doubtful; see the notes after them.", "values": {"sites": {"Sc": {"Vzz_1e21_V_per_m2": -1.04, "asymmetry": 0.0, "Vzz_axis": "along c", "isotope": "45Sc", "quadrupole_coupling_size_MHz": 5.56, "highest_NQR_line_MHz": 1.19}, "Rh": {"Vzz_1e21_V_per_m2": -2.05, "asymmetry": 0.17}, "Sn": {"Vzz_1e21_V_per_m2": 7.0, "asymmetry": 0.0}}}, "structure": {"cell": {"a": 4.324, "c": 3.526}, "sites": [["Sc", "1a", 0, 0, 0], ["Rh", "2e", 0, 0.5, 0.5], ["Sn", "1c", 0.5, 0.5, 0]], "relaxed_in": "r²SCAN", "starting_structure": "a calculated one from the Open Quantum Materials Database"}, "ground_state": {"method": "r²SCAN", "program": "dft", "energy_above_hull_meV_per_atom": 63, "magnetic_order": "none"}, "notes_on_the_results": {"notes": ["At Rh and Sn, a coarser mesh of k-points may change the gradient by up to a quarter, or by 0.04 × 10²¹ V/m² where it is small.", "The remaining notes are on the crystal's structure and ground state.", "The crystal lies 63 meV per atom above another structure of this formula, one from OQMD in space group I4/mmm."]}, "run_times": {"this_property": ["r²SCAN single point with electric field gradients (4 atoms, 14,904 k-points): 7 s on 16 vCPUs (AMD EPYC).", "r²SCAN single point with electric field gradients (4 atoms, 5,880 k-points): 39 s on 4 vCPUs (Intel Xeon).", "Together these used 4.5 vCPU-minutes."]}}